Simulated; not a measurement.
{"material": "amorphous Co₅₉B₃₀Zr₁₁", "nominal_atomic_percent": {"B": 30.0, "Co": 59.0, "Zr": 11.0}, "how_its_cells_were_made": "The learned potential PET-OMat-S 1.0 cooled 4 melts of about 100 atoms (starting temperature 3100 to 3700 K) at 85 to 100 K/ps, with its pressure corrected to DFT's, to 45% of their starting temperature, and then to 300 K in a few ps. VASP, in r²SCAN at one k-point, with collinear spin from a ferromagnetic start, then relaxed each glass's atoms and volume at 0 K. So fast a quench leaves more disorder than a real glass has, and the composition may really crystallise or unmix.", "cell": "Number 2 of 4. One cell's values scatter about the glass's.", "atoms_in_the_cell": {"B": 30, "Co": 60, "Zr": 11}, "structure": {"method": "A learned potential's quench, relaxed in r²SCAN by VASP.", "cubic_cell_side_angstrom": 10.147, "positions_angstrom": {"B": [[4.99, 8.98, 2.62], [5.5, 0.07, 10.02], [9.07, 6.26, 8.3], [4.07, 2.67, 7.86], [9.8, 4.92, 7.47], [4.14, 3.45, 4.76], [3.03, 6.59, 9.68], [6.92, 7.51, 9.53], [5.46, 5.25, 1.55], [7.17, 2.9, 6.78], [4.45, 3.91, 0.82], [7.37, 0.06, 4.84], [5.86, 3.73, 4.29], [8.62, 5.69, 9.93], [2.53, 9.79, 9.95], [7.82, 7.56, 7.94], [6.17, 0.04, 1.72], [0.3, 4.8, 4.7], [4.81, 2.87, 9.55], [9.6, 0.73, 1.51], [8.46, 0.68, 9.0], [1.74, 1.25, 9.58], [0.98, 2.33, 6.56], [2.45, 5.89, 6.39], [4.1, 8.37, 6.66], [8.3, 5.84, 2.66], [1.46, 8.85, 0.87], [9.41, 6.23, 1.29], [0.35, 3.4, 7.87], [5.17, 5.57, 7.73]], "Co": [[8.65, 4.27, 1.25], [7.14, 6.28, 1.02], [2.19, 0.05, 7.87], [2.64, 6.28, 3.1], [5.36, 2.59, 6.03], [3.25, 5.46, 1.09], [7.05, 9.31, 8.71], [3.74, 4.52, 9.1], [9.17, 0.89, 5.31], [9.91, 8.88, 1.99], [9.26, 7.69, 9.89], [5.83, 8.47, 0.73], [5.06, 6.43, 9.81], [2.97, 2.22, 5.98], [0.15, 9.98, 9.84], [2.14, 2.72, 8.34], [6.38, 4.06, 0.2], [7.04, 5.76, 8.53], [7.93, 0.63, 2.96], [5.4, 8.76, 4.83], [3.87, 1.15, 9.35], [3.5, 6.74, 7.75], [4.41, 4.01, 2.84], [9.77, 8.76, 4.61], [0.62, 2.79, 4.6], [5.26, 2.0, 1.23], [2.08, 8.25, 6.34], [6.68, 4.65, 5.96], [0.82, 6.6, 7.43], [4.9, 6.95, 2.48], [10.14, 1.44, 8.02], [9.37, 2.45, 2.72], [6.52, 5.44, 3.4], [8.67, 4.33, 3.93], [5.78, 7.55, 7.37], [1.56, 0.63, 1.42], [6.88, 3.17, 2.54], [2.49, 4.47, 4.53], [8.02, 9.77, 0.65], [9.94, 6.76, 3.28], [6.5, 1.58, 9.27], [4.22, 8.78, 8.99], [0.37, 0.53, 3.43], [7.44, 2.39, 4.78], [1.73, 8.03, 9.11], [3.96, 0.09, 1.41], [3.44, 9.95, 5.5], [7.44, 8.83, 6.19], [1.25, 0.47, 5.68], [9.1, 3.35, 6.25], [7.76, 1.07, 7.11], [0.23, 2.39, 0.34], [1.19, 6.97, 1.27], [1.23, 4.38, 6.42], [1.27, 6.58, 4.98], [2.73, 2.88, 0.68], [3.81, 4.41, 6.7], [5.82, 3.69, 8.02], [7.93, 1.96, 0.89], [3.36, 7.99, 1.0]], "Zr": [[5.2, 0.35, 7.23], [2.39, 8.8, 3.44], [4.64, 6.28, 5.1], [2.64, 1.93, 3.3], [0.98, 4.41, 2.29], [9.76, 9.03, 7.42], [8.38, 3.43, 8.83], [8.57, 6.36, 5.8], [1.01, 5.11, 9.49], [5.35, 1.03, 3.82], [7.36, 8.23, 3.09]]}}, "density": {"method": "The volume that VASP's r²SCAN gave after the learned potential's quench.", "known_error": "Against 31 measured amorphous metals it was 3% high on average, and its root-mean-square error in a change was 9%.", "g_per_cm3": 7.73}}